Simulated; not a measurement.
{"formula": "LaNi2Ge3", "space_group": "I4/mmm", "property": "Bader charges", "method": {"name": "r²SCAN, with Bader's analysis of the density", "program": "our DFT code", "known_error": "In our tests on over 100 crystals, our DFT code's and VASP's mean charges of an element differed by 0.01 e in the median, and by about 0.3 e at most, in perchlorates, where our DFT code's match a calculation with all the electrons."}, "notes": ["Sites are numbered by element in the order of the structure's list, and are given only where an element's atoms differ by 0.05 e or more.", "A Bader charge is not an oxidation state: in a salt it's usually smaller, and in an alloy it also counts how the atoms share the space.", "Our own script averages the atoms' charges, and gives any maximum of the density on a bond between two like atoms of a non-metal or metalloid to those atoms.", "Electrons between the atoms, as in an electride, count as an atom's unless the density has a maximum there."], "values": {"mean_charges_e": {"La": 1.51, "Ni": -0.39, "Ge": -0.24}, "charges_of_unlike_sites_e": {"Ni1": -0.33, "Ni2": -0.46, "Ge1": -0.51, "Ge2": -0.11}, "mean_basin_volumes_Å3": {"La": 20.4, "Ni": 14.3, "Ge": 18.8}}, "structure": {"cell": {"a": 4.159, "c": 24.354}, "sites": [["La", "4e", 0, 0, 0.1526], ["Ni", "4d", 0, 0.5, 0.25], ["Ni", "4e", 0, 0, 0.4025], ["Ge", "4e", 0, 0, 0.3009], ["Ge", "8g", 0, 0.5, 0.0507]], "relaxed_in": "r²SCAN", "starting_structure": "a calculated one from the Alexandria database"}, "ground_state": {"method": "r²SCAN", "program": "our DFT code", "energy_above_hull_meV_per_atom": 62, "magnetic_order": "none"}, "run_times": {"this_property": ["Our DFT code, r²SCAN single point with Bader charges (12 atoms, 400 k-points): 48 s on 4 vCPUs (AMD EPYC)."]}}